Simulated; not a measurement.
{"formula": "Sr2FeWO6", "space_group": "P2_1/c", "property": "a calculation that gave no result", "of": {"calculation": "a search for hops corrected in HSE06", "settings": {"ion": "O", "by": "vacancy", "directions": 1}}, "method": {"name": "a search for hops corrected in HSE06, for the crystal as relaxed in r²SCAN+U (U = 2.5 eV on Fe and 3 eV on W)", "program": "dft"}, "notes": ["The remaining notes are on the crystal's structure and ground state.", "In our tests on oxides, the gap in r²SCAN with a U missed measured ones by 0.5 eV on average, and was about as often too wide as too narrow.", "r²SCAN+U can choose the wrong magnetic order, or give one to a crystal that really has none."], "caution": "Some of these results are doubtful; see the notes after them.", "structure": {"cell": {"a": 5.695, "b": 5.674, "c": 9.721, "beta": 126.11}, "sites": [["Sr", "4e", 0.2533, 0.0246, 0.7488], ["Fe", "2a", 0, 0, 0], ["W", "2d", 0.5, 0, 0.5], ["O", "4e", 0.1982, 0.0058, 0.2584], ["O", "4e", 0.2718, 0.7102, 0.0318], ["O", "4e", 0.3219, 0.2367, 0.0298]], "relaxed_in": "r²SCAN+U (U = 2.5 eV on Fe and 3 eV on W)", "starting_structure": "a measured one from the Crystallography Open Database"}, "ground_state": {"method": "r²SCAN+U", "program": "dft", "energy_above_hull_meV_per_atom": 0, "magnetic_order": "antiferromagnetic"}, "notes_on_the_results": {"notes": ["Those differ slightly, which adds to the error of any difference between the runs, and can by itself fail a check.", "No barrier is given for O by vacancies, since in the vacancy's supercell, atoms over 4.5 Å from the vacancy ended with their orbitals filled otherwise than in the perfect crystal. The search ran in the learned potential PET-OMat, in a supercell of 80 atoms that repeats every 11.2 Å, with the crystal's lattice held. The vacancy is made by removing O²⁻, against a uniform background charge. The lattice is r²SCAN+U's, and HSE06's own could give another barrier. r²SCAN+U by the DFT code ran first, and put the saddle that seems to limit the path at 1.07 eV above one form of the vacancy, which needn't be the lowest in r²SCAN+U, with no correction for the cell's size. That isn't HSE06's value. As the potential relaxes it in this supercell, without DFT, the vacancy is lowest at O3. It is 0.02 eV higher at O1 and 0.06 eV higher at O2. In HSE06, O3 is the lowest, and O2 is 0.03 eV higher and O1 is 0.06 eV higher. Energies are counted from the vacancy's lowest form, and the potential's values, in the same supercell, are in brackets. Those values and all of the potential's other figures below come from structures that the potential relaxed and DFT didn't. The vacancy's hop calculated in HSE06 is one from O2 to O1, of 2.97 Å, with its saddle at 1.12 eV (1.25). The potential's own energies, on structures that it relaxed and DFT didn't, give 1.25 eV in this supercell. Taken as they stand, DFT's give a path along [201] at 1.12 eV. That figure fails a check, so it may be far off, and doesn't count as a value. The path also needs 2 other kinds of hop, with lower saddles, which only the potential calculated. The potential's own figures are also in doubt, since the top of a hop that may decide the barrier changes from 1.25 to 1.48 eV between supercells of 80 and 320 atoms. Within one search, any second potential only recalculates the energies, with no atom moved, and its figures aren't given here.", "The remaining notes are on the crystal's structure and ground state.", "The lowest calculated mixture of competing phases rests on the fitted energy of Fe, with which that metal's compounds are usually off by 0.1 eV for each of its atoms, and seldom by over 0.3. Alloys and other metal-rich compounds of Fe are left out in r²SCAN+U, and one of them might lower the mixture."]}, "run_times": {"this_calculation": ["HSE06 single point, 16 runs (spin-polarised): from 27 s (40 atoms, 2 k-points) to 7.3 min (79 atoms, 1 k-point, charged cell) on 16 vCPUs, summing to 70 min.", "r²SCAN+U single point, 6 runs (spin-polarised): from 17 s (40 atoms, 2 k-points) to 9.6 min (79 atoms, 1 k-point, charged cell) on 4 vCPUs (Intel Xeon), summing to 24 min.", "The learned potential PET-OMat, relaxations and nudged elastic bands for a vacancy's hops, then single points of the smaller cell in MACE-MPA-0 (79 atoms, at least 15 paths, minima and saddles relaxed again with 319 atoms): 20 min on 16 vCPUs (Intel Xeon).", "The learned potential PET-OMat, finite-difference Hessian to precondition DFT's steps, 4 runs (79 atoms): 41 to 63 s each on 4 vCPUs (AMD EPYC), summing to 3.1 min.", "r²SCAN+U single point, with its SCF unconverged, 13 runs (79 atoms, 1 k-point, spin-polarised, charged cell): 17 to 28 min each on 4 vCPUs (Intel Xeon), summing to 4.6 h.", "r²SCAN+U single point, 17 runs (79 atoms, 1 k-point, spin-polarised, charged cell): 2.5 to 7.5 min each on 16 vCPUs, summing to 87 min.", "r²SCAN+U single point, 2 runs (79 atoms, 1 k-point, spin-polarised, charged cell): 17 to 18 min each on 4 vCPUs (Intel Xeon).", "Together these used 70 vCPU-hours."]}}